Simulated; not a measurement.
{"step": "ScCpCl* → ScCl* + (Cp)*", "abbreviations": {"Cp": "cyclopentadienyl, C5H5"}, "face": "ScSi(010)", "about": "Part of a network of reactions for the thermal atomic layer deposition of ScSi on itself. The slab was cut from the crystal at rev-vdW-DF2's lattice (a = 3.975, b = 9.870, c = 3.658 Å), and is 7.6 Å thick, with its lowest 50% of atoms held and Sc and Si outermost. In rev-vdW-DF2 it had the lowest surface energy of 26 endings of 9 low-index faces that aren't polar, each in its smallest cell, at chemical potentials midway between those of the film's equilibria with its two neighbouring solids. In rev-vdW-DF2's tests of this slab with Cl, CO and an adatom, a finer k-mesh than the energies' moved an energy of adsorption by up to 0.01 eV (0.6%), a wider cell (where the site was the same) by 0.007 eV (0.3%), and more held layers by 0.02 eV (1.1%), where the percentages are of those energies' mean size. Its low work function can bring the program's warning of density in the vacuum, but 7.5 Å more vacuum moved the energies of HN(CH₃)₂, CH₃ and Br by at most 0.001 eV (0.1% of their binding).", "method": "Plane-wave PAW DFT in our DFT code. rev-vdW-DF2 made the structures and vibrations, from starts that learned potentials proposed, and r²SCAN+rVV10, optB88-vdW and RPBE are single points on those structures. optB88-vdW is close kin to rev-vdW-DF2, so their agreement shows little, and RPBE has no dispersion, so it binds large fragments too weakly. A star marks what is adsorbed. Each fragment is alone in its cell on a clean face, where a film that grows is crowded and rough. Energies are electronic, with no zero-point energy unless they say so. The slab is Sc32Si32, with its lowest 32 atoms held, in a cell of 1.16 nm² by 25 Å, with a dipole correction. Its k-mesh is 2×2 shifted for structures and 3×3 for energies, which are extrapolated from a Gaussian smearing of 0.2 eV. Each energy had a search for lower electronic states. rev-vdW-DF2's also tested for a magnet, and the other methods have spin only where it found one. Wavenumbers are with the slab held still, so by the reduced mass the stretch of a bond to one of its atoms is too low, by up to about half where that atom is much the lighter. Reactants and products are each at their lowest found, and apart, from runs that aren't among those timed here. Atoms count as bonded within 1.22 times the sum of their covalent radii plus 0.1 Å, and hollows of different stacking aren't told apart.", "search": "The learned potential PET-MAD began 32 scans, and refined the lowest, which it also tried at 24 other places. Another learned potential climbed from 32 copies of the lowest tops. DFT tried 2 of the lowest paths, and a lower one may exist. Moves between sites and conformers are taken to be faster than the step. One calculator jumped between all these structures, which is the likely cause of any warning on its trajectory's energy.", "known_errors": ["Against 15 barriers of small molecules on Ru, Rh, Ir and NiAl, derived from measurements (three are those of functionals that match molecular beams, one of them RPBE), the mean absolute error was 0.41 eV (46% of the mean size) in rev-vdW-DF2, 0.50 (55%) in r²SCAN+rVV10, 0.35 (39%) in optB88-vdW and 0.16 (18%) in RPBE. On average rev-vdW-DF2 put the 7 from the gas 0.56 eV (77%) too low, the 5 splittings on the surface 0.29 eV (31%) too low and the 3 recombinations 0.28 eV (22%) too high. In rev-vdW-DF2, 29 differences between them of over 0.2 eV (0.87 on average) were 58% off, and 86% had the right sign. So rev-vdW-DF2 missed our pass mark (0.2 eV and 25%, with differences under 50% off and 85% right in sign). RPBE met it. Trends between faces are barely tested. No measured case had a halogen, a precursor or a large ligand, or was on Mo or a silicide.", "In all 26 whole reactions that were checked against tabulated enthalpies (of metal halides, carbonyls and RuO₄), all four methods put the way from the gaseous precursor to the film too far uphill, by a mean 1.6 to 1.9 eV a molecule (47% to 57% of the mean size). Their spread doesn't show this error, and how it's shared among the steps is unknown.", "A random 162 steps were searched again on PET-MAD alone, about three times as hard and from another seed. In rev-vdW-DF2 its top was over 0.1 eV lower (about 14% of a typical barrier) in 24, and that much higher in 11. Only 10 of the lower ones were converged saddles that lead to the products, and those were at most 0.5 eV lower.", "As a test of the program alone, VASP made r²SCAN+rVV10 single points on the same structures for 1099 steps of smaller fragments without spin. Its barriers differed from our DFT code's by a mean 0.004 eV (0.6% of their mean size), and by at most 0.03."], "outcome": "The top is a saddle that was converged on DFT's forces, with a negative curvature along its mode. DFT relaxations from its two sides gave the structures before and after it. Those could stop at 0.05 eV/Å, so either may be a shelf and no true minimum.", "top_above_the_reactants_eV": {"rev-vdW-DF2": 1.55, "r²SCAN+rVV10": 1.61, "optB88-vdW": 1.49, "RPBE": 1.52, "range": "0.12 eV, 8% of their mean size (0.12 eV without RPBE)"}, "reaction_energy_eV": {"rev-vdW-DF2": 1.01, "r²SCAN+rVV10": 1.08, "optB88-vdW": 0.98, "RPBE": 0.96, "range": "0.12 eV, 12% of their mean size (0.10 eV without RPBE)", "signs": "agree"}, "rates": {"about": "By transition-state theory, at kT/h over the highest in free energy of the top and the two sides, with no tunnelling, diffusion or count of equivalent paths. Where two fragments meet, a constant is per site, and is to be multiplied by both coverages. The adsorbate's atoms vibrate harmonically on a rigid slab, with imaginary modes and those under 50 cm⁻¹ raised to that, which understates the entropy of what is loosely bound.", "°C": [200, 300, 400], "forward": {"rev-vdW-DF2_zero_point_change_to_the_top_eV": -0.03, "rev-vdW-DF2_prefactor_over_the_top_at_300_°C_per_s": "2.5e+13", "log10_rate_constant_per_s": {"rev-vdW-DF2": [-2.9, 0.0, 2.1], "r²SCAN+rVV10": [-3.5, -0.5, 1.6], "optB88-vdW": [-2.1, 0.6, 2.6], "RPBE": [-2.5, 0.3, 2.3], "range": [1.4, 1.1, 1.0], "range_without_RPBE": [1.4, 1.1, 1.0]}}, "backward": {"rev-vdW-DF2_zero_point_change_to_the_top_eV": -0.05, "rev-vdW-DF2_prefactor_over_the_top_at_300_°C_per_s": "5.5e+12", "log10_rate_constant_per_s": {"rev-vdW-DF2": [7.4, 8.4, 9.1], "r²SCAN+rVV10": [7.5, 8.4, 9.1], "optB88-vdW": [7.8, 8.7, 9.3], "RPBE": [7.2, 8.2, 8.9], "range": [0.6, 0.5, 0.4], "range_without_RPBE": [0.4, 0.3, 0.2]}}}, "in_rev-vdW-DF2": {"apart": {"ScCpCl*": "Sc to 4 Sc and 1 Si; C to 1 Sc (×2); H to 1 Sc; Cl to 1 Sc", "ScCl*": "Sc to 4 Sc and 1 Si; Cl to 1 Sc", "(Cp)*": "C to 1 Sc (×5)"}, "along_the_path": {"before": {"eV_against_the_top_on_the_structures_mesh": -0.52, "parting_Sc1–C8_Å": 2.42, "bonded": "Sc to 4 Sc and 1 Si; C to 1 Sc (×2); Cl to 1 Sc"}, "top": {"eV_against_the_top_on_the_structures_mesh": 0.0, "parting_Sc1–C8_Å": 3.55, "bonded": "Sc to 4 Sc and 1 Si; C to 1 Sc (×3); Cl to 1 Sc"}, "after": {"eV_against_the_top_on_the_structures_mesh": -0.6, "parting_Sc1–C8_Å": 4.67, "bonded": "Sc to 4 Sc and 1 Si; C to 1 Sc (×5); Cl to 1 Sc"}}, "at_the_top": {"bonds_to_the_slab_Å": {"Sc1–Si(s)": [2.58], "Sc1–Sc(s)": [3.27, 3.31, 3.41, 3.47], "C4–Sc(s)": [2.45], "C6–Sc(s)": [2.81], "C8–Sc(s)": [2.76], "Cl12–Sc(s)": [2.58]}, "own_bonds_Å": {"C2–C4": 1.43, "C4–C6": 1.41, "C6–C8": 1.43, "C2–C10": 1.4, "C8–C10": 1.42, "Sc1–Cl12": 2.43}, "bader_charge_e": -0.71, "bader_charges_e": {"Sc1": 0.86, "C2": -0.12, "C4": -0.23, "C6": -0.12, "C8": -0.24, "C10": -0.07, "Cl12": -0.77}, "work_function_eV": {"clean": 2.93, "with_it": 3.46}, "d_band_centre_of_the_bonded_atoms_when_clean_eV": 1.38, "moment_of_the_cell_μB": 1.66, "largest_move_of_a_slab_atom_Å": 0.28, "wavenumbers_cm-1": "76i 51 53 63 67 82 124 162 165 205 212 297 587 598 625 690 708 804 815 826 829 985 1000 1040 1047 1109 1240 1330 1343 1406 1418 2955 3057 3080 3115 3157", "structure_Å": "Sc1 0.00 0.00 2.11; C2 -2.69 -4.24 2.86; H3 -3.76 -4.29 3.02; C4 -1.82 -5.38 2.69; H5 -2.10 -6.43 2.81; C6 -0.50 -4.90 2.57; H7 0.40 -5.51 2.55; C8 -0.54 -3.47 2.65; H9 0.36 -2.85 2.81; C10 -1.89 -3.09 2.86; H11 -2.27 -2.07 2.96; Cl12 0.02 2.37 2.67; Si(s) 0.15 -0.06 -0.46; Sc(s) -2.53 -0.02 0.03; Sc(s) -0.04 2.63 0.11; Sc(s) 2.81 -0.06 0.07; Sc(s) 0.34 -2.75 0.13; Sc(s) -2.03 -5.31 0.26"}}, "run_times": ["a search for a fragment's poses with the learned potential PET-MAD (76 atoms): 653 s on 16 vCPUs (Intel Xeon).", "a search for a step's saddles with the learned potential PET-MAD (76 atoms): 2,043 s on 16 vCPUs (AMD EPYC).", "rev-vdW-DF2 search for a saddle and its ends in our DFT code, with the learned potential PET-MAD choosing the steps, 2 runs (76 atoms): 1,026 to 2,645 s each on 16 vCPUs (Intel Xeon).", "rev-vdW-DF2 relaxation of a slab in our DFT code (64 atoms): 66 s on 16 vCPUs (Intel Xeon).", "rev-vdW-DF2 single point on a slab in our DFT code, with a search for lower electronic states, 3 runs (64 to 76 atoms): 26 to 630 s each on 16 vCPUs (AMD EPYC, Intel Xeon).", "r²SCAN+rVV10 single point on a slab in our DFT code, with a search for lower electronic states, 2 runs (64 to 76 atoms): 99 to 398 s each on 16 vCPUs (AMD EPYC, Intel Xeon).", "optB88-vdW single point on a slab in our DFT code, with a search for lower electronic states, 2 runs (64 to 76 atoms): 34 to 459 s each on 16 vCPUs (AMD EPYC, Intel Xeon).", "RPBE single point on a slab in our DFT code, with a search for lower electronic states, 2 runs (64 to 76 atoms): 48 to 211 s each on 16 vCPUs (AMD EPYC, Intel Xeon).", "searches for saddles and their ends with a learned potential, and not DFT (76 atoms): 30 s on one shared H100.", "rev-vdW-DF2 force constants of an adsorbate by finite differences in our DFT code, 2 runs (76 atoms): 878 to 1,308 s each on 16 vCPUs (AMD EPYC, Intel Xeon)."]}